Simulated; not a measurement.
{"formula": "NaPuGe2Br8", "space_group": "P-1", "property": "Bader charges", "method": {"name": "r²SCAN+U (U = 1 eV on Pu), with Bader's analysis of the density", "program": "our DFT code", "known_error": "In our tests on over 100 crystals, our DFT code's and VASP's mean charges of an element differed by 0.01 e in the median, and by about 0.3 e at most, in perchlorates, where our DFT code's match a calculation with all the electrons."}, "notes": ["Sites are numbered by element in the order of the structure's list, and are given only where an element's atoms differ by 0.05 e or more.", "A Bader charge is not an oxidation state: in a salt it's usually smaller, and in an alloy it also counts how the atoms share the space.", "Our own script averages the atoms' charges, and gives any maximum of the density on a bond between two like atoms of a non-metal or metalloid to those atoms.", "The values leave out spin–orbit coupling.", "The remaining notes are on the crystal's structure and ground state.", "An order of f orbitals can distort a crystal far more here than it really does.", "With spin–orbit coupling a gap in r²SCAN+U is usually too narrow, so it needn't be nearer the real one than the gap without.", "r²SCAN+U can choose the wrong magnetic order, or give one to a crystal that really has none."], "caution": "The crystal's structure or ground state is in some doubt; see the notes after the results.", "values": {"mean_charges_e": {"Na": 0.88, "Pu": 1.95, "Ge": 1.04, "Br": -0.61}, "charges_of_unlike_sites_e": {"Br1": -0.67, "Br2": -0.59, "Br3": -0.55, "Br4": -0.65}, "mean_basin_volumes_Å3": {"Na": 9.9, "Pu": 21.8, "Ge": 19.9, "Br": 40.1}}, "structure": {"cell": {"a": 6.508, "b": 7.069, "c": 8.644, "alpha": 88.9, "beta": 89.77, "gamma": 88.07}, "sites": [["Na", "1a", 0, 0, 0], ["Pu", "1b", 0, 0, 0.5], ["Ge", "2i", 0.472, 0.4625, 0.2393], ["Br", "2i", 0.2253, 0.8212, 0.2557], ["Br", "2i", 0.2487, 0.3336, 0.4717], ["Br", "2i", 0.2636, 0.3465, 0.0254], ["Br", "2i", 0.268, 0.8576, 0.7487]], "relaxed_in": "r²SCAN+U (U = 1 eV on Pu)", "starting_structure": "a calculated one from the Alexandria database"}, "ground_state": {"method": "r²SCAN+U", "program": "our DFT code", "energy_above_hull_meV_per_atom": 38, "magnetic_order": "ferromagnetic", "kind_of_order_is_decided_in_this_method": false}, "notes_on_the_results": {"notes": ["The remaining notes are on the crystal's structure and ground state.", "The crystal's relaxation began in space group P2/m with 12 atoms in the primitive cell, and didn't keep that symmetry.", "The ground state's moments on plutonium are the spins alone, without the orbital moments that spin–orbit coupling brings. The real moments on plutonium, and their order, may be quite different, or they may vanish.", "The magnetic order is undecided, since the lowest states are too close to rank with confidence.", "The gap depends on the order: in r²SCAN+U and on the same k-points, another state, with opposed spins and no net moment, has a gap that is 0.07 eV wider."]}, "run_times": {"this_property": ["Our DFT code, r²SCAN+U single point with Bader charges (12 atoms, 96 k-points, spin-polarised): 69 s on 16 vCPUs (Intel Xeon)."]}}